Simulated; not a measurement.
{"formula": "BiSbTe3", "space_group": "P2/m", "property": "a calculation that gave no result", "of": {"calculation": "a search for hops corrected by DFT", "settings": {"ion": "Te", "by": "vacancy", "directions": 3}}, "method": {"name": "a search for hops corrected by DFT, for the crystal as relaxed in r²SCAN+rVV10", "program": "UPET 0.3.1, and the DFT code"}, "notes": ["The remaining notes are on the crystal's structure and ground state.", "The ground state's two gaps alone don't show whether spin–orbit coupling has inverted the bands.", "Without spin–orbit coupling, the gap in r²SCAN+rVV10 of a compound of Pb, Bi or Po can be far wider than the real one, as it is in PbTe and Bi₂Te₃.", "With spin–orbit coupling a gap in r²SCAN+rVV10 is usually too narrow, unless the bands are inverted, so it needn't be nearer the real one than the gap without."], "structure": {"cell": {"a": 7.521, "b": 4.338, "c": 10.715, "beta": 103.49}, "sites": [["Bi", "2m", 0.3964, 0, 0.1946], ["Sb", "2n", 0.1015, 0.5, 0.8087], ["Te", "1a", 0, 0, 0], ["Te", "1e", 0.5, 0.5, 0], ["Te", "2m", 0.207, 0, 0.6467], ["Te", "2n", 0.2762, 0.5, 0.3593]], "relaxed_in": "r²SCAN+rVV10", "starting_structure": "an ordered model of a disordered alloy, made by putting other elements into a structure from the Materials Project or the Crystallography Open Database and relaxing it with the learned potential PET-OMat"}, "ground_state": {"method": "r²SCAN+rVV10", "program": "dft", "energy_above_hull_meV_per_atom": 0, "magnetic_order": "none"}, "notes_on_the_results": {"notes": ["No barrier is given for Te by vacancies in all three directions, since one candidate hop's saddle wasn't reached or wasn't sought, and the learned potential's rough energy halfway along it leaves open that this hop gives a lower path. The search ran in the learned potential PET-OMat, in a supercell of 60 atoms that repeats every 11.6 Å, with the crystal's lattice held. The vacancy is made by removing Te²⁻, against a uniform background charge. As the potential relaxes it, without DFT, the vacancy is lowest at Te3. It is 0.01 eV higher at Te4, 0.24 eV higher at Te1 and 0.29 eV higher at Te2. In r²SCAN+rVV10, with the potential's correction for the cell's size, Te3 is the lowest, and Te1 is 0.12 eV higher, Te4 is 0.18 eV higher and Te2 is 0.27 eV higher. Energies are counted from the vacancy's lowest form, and the potential's values, with the same correction for the cell's size, are in brackets. Those values and all of the potential's other figures below come from structures that the potential relaxed and DFT didn't. The vacancy's hop calculated in r²SCAN+rVV10 is one from Te3 to Te1, of 4.42 Å along [1 0 −2], with its saddle at 1.56 eV (1.47). The potential's own energies, on structures that it relaxed and DFT didn't, give 1.47 eV. Taken as they stand, DFT's give a path in all three directions at 1.56 eV, which includes −0.12 eV for the cell's size, from structures that the potential relaxed and DFT didn't. That figure fails a check, so it may be far off, and doesn't count as a value. The path also needs 3 other kinds of hop, with lower saddles, which only the potential calculated. Within one search, any second potential only recalculates the energies, with no atom moved, and its figures aren't given here."]}, "run_times": {"this_calculation": ["The learned potential PET-MAD, relaxations and nudged elastic bands for a vacancy's hops, then single points of the smaller cell in PET-OMat (59 atoms, at least 16 paths, minima and saddles relaxed again with 239 atoms): 19 min on 16 vCPUs (AMD EPYC).", "The learned potential PET-OMat, relaxations and nudged elastic bands for a vacancy's hops, then single points of the smaller cell in PET-MAD (59 atoms, at least 15 paths, minima and saddles relaxed again with 239 atoms): 11 min on 16 vCPUs (AMD EPYC).", "The learned potential PET-OMat, finite-difference Hessian to precondition DFT's steps, 5 runs (59 atoms): 36 to 42 s each on 4 vCPUs, summing to 3.1 min.", "r²SCAN+rVV10 single point, 15 runs (59 atoms, 4 k-points, charged cell): 17 to 26 s each on 16 vCPUs (AMD EPYC), summing to 5.6 min.", "Together these used 9.8 vCPU-hours."]}}